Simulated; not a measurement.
{"formula": "Ir2Zn2Ga", "space_group": "P4/mbm", "property": "plasma frequency and Fermi velocity", "method": {"name": "r²SCAN", "program": "The DFT code and BoltzTraP2 26.3.1", "known_error": "In our tests on 28 metals, its plasma frequencies missed the measured ones by 13% in the median and were mostly too high, most of all in the magnets Fe and FeSn, at 1.7 and 2.6 times the measured."}, "notes": ["BoltzTraP2 interpolated the bands from 150 irreducible k-points. The sums over the Fermi surface are at 300 K, without spin–orbit coupling. The plasma frequency is Drude's, unscreened. All electrons are taken to have one mean free path λ, which isn't calculated. Correlations that make electrons heavier are left out."], "values": {"plasma_frequency_eV": 4.7, "rms_fermi_velocity_1e5_m_per_s": 6.71, "resistivity_times_mean_free_path_1e-16_ohm_m2": 17.7, "lowest_plasma_frequency_eV": 2.63, "highest_plasma_frequency_eV": 7.23, "resistivity_times_mean_free_path_along_best_axis_1e-16_ohm_m2": 7.66, "resistivity_times_mean_free_path_along_worst_axis_1e-16_ohm_m2": 51.6}, "structure": {"cell": {"a": 6.288, "c": 3.867}, "sites": [["Ir", "4g", 0.1451, 0.6451, 0], ["Zn", "4h", 0.345, 0.845, 0.5], ["Ga", "2a", 0, 0, 0]], "relaxed_in": "r²SCAN", "starting_structure": "a calculated one from the Alexandria database"}, "ground_state": {"method": "r²SCAN", "program": "dft", "energy_above_hull_meV_per_atom": 95, "magnetic_order": "none"}, "notes_on_the_results": {"notes": ["The plasma frequency is 2.63 eV in the ab plane and 7.23 along c, with a root mean square of 4.70. On their own k-mesh, these sums have 0.29 states per eV and atom at the Fermi level.", "The resistivity times λ is 51.6 × 10⁻¹⁶ Ω m² in the ab plane and 7.66 along c, with a harmonic mean of 17.7."]}, "run_times": {"this_property": ["r²SCAN single point with band energies (10 atoms, 300 k-points, bands at 64 k-points): 14 s on 4 vCPUs (AMD EPYC).", "r²SCAN single point with band energies, 2 runs (10 atoms, 300 k-points): 9 s (bands at 320 k-points) and 12 s (bands at 150 k-points) on 16 vCPUs.", "BoltzTraP2, band interpolation and Boltzmann transport, 2 runs (10 atoms, 4 bands): 5 s (150 irreducible k-points) and 6 s (64 irreducible k-points) on 4 vCPUs (AMD EPYC).", "Together these used 7.3 vCPU-minutes."]}}